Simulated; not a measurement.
{"material": "amorphous SiO₂/largely crystalline HfO₂ with an oxide layer of 75% Y and 25% Eu", "family": "dipole layers between amorphous silica and largely crystalline hafnia", "design": {"dopant": "Y", "codopant": "Eu", "share": 25}, "added_cations_1e14_per_cm2": {"Eu": 1.81, "Y": 5.44}, "method": "Learned potentials made this structure. NEP89 quenched the two films, and PET-MAD relaxed them, and then, with every mass set to 25 u, melted the middle of the stack at 5000 K, held it at 3200 K for 4.5 ps, cooled it to 1400 K in 9 ps and then to 100 K, and relaxed it. r²SCAN in VASP at 420 eV (PAW, Γ point, dipole correction) then relaxed it for up to 12 steps, towards 0.12 eV/Å. Atoms tagged 0 stayed where the potentials put them, and those tagged 2 moved as one body. A threshold shift is the vacuum step of a blank, which is the same stack with a layer of HfO₂, less this stack's. The learned potential is poor for open 4f shells, so it melted Y in place of Eu, and only the DFT relaxation tells the two apart. There Eu is trivalent, with its 4f electrons held in the core, so their levels are left out of the gap. Our DFT code has no PAW file of Eu, Gd or Yb with 4f in the core, so VASP calculated these cells. The undoped ones are our DFT code's.", "check_against_measurements": "This method missed its check: for six elements, differences between mean shifts were 0.32 V off, where 0.25 was allowed and predicting no change gives 0.44. That supports a large change's direction, and not its size. The other quantities are unchecked. No measured shift was compared for Eu. Measured with Y alone, in other stacks: −0.14 V for 0.1 nm of its oxide, and −0.22 V for 0.7 nm (Zheng et al., IEEE Transactions on Electron Devices, 2022).", "limits": "There is no silicon channel, gate metal or fixed charge, and the layer was put at the interface by hand. The potentials have no explicit long-range electrostatics. PET-MAD's energies favour large dipoles more than r²SCAN's do, so it probably exaggerates differences between layers. The slab's free faces can set its gap. The melt's height is fixed by an assumed volume for each oxide, which the added thickness mostly repeats.", "note": "This is one small glass. Its step scatters from glass to glass by 0.6 to 1.2 V, depending on the layer, so only the mean of many is a prediction. A state's shares are of its weight inside VASP's PAW spheres, and another division would give other shares.", "zero_of_the_shifts": "The blank only adds HfO₂ to HfO₂, which should shift nothing, yet its vacuum step lies 0.26 ± 0.05 V from that of the stack with no layer, for an unknown cause. So the zero of these shifts is unsure by about that much, and those from the blank were mostly more negative than the measured ones.", "threshold_shift_of_all_cells_V": {"mean": -0.601, "standard_error": 0.073, "cells": 128, "mean_from_the_stack_with_no_layer": -0.336}, "r2SCAN": {"vacuum_step_hafnia_less_silica_eV": 0.228, "slab_gap_eV": 3.926, "highest_filled_state_shares": {"O": 0.94, "Si": 0.0, "Hf": 0.06, "Y": 0.0, "Eu": 0.0}, "lowest_empty_state_shares": {"O": 0.39, "Si": 0.27, "Hf": 0.05, "Y": 0.22, "Eu": 0.08}, "threshold_shift_V": -2.018, "largest_force_left_eV_per_angstrom": 0.116, "dopants": {"Eu": {"effective_coordination_number": 5.28, "oxygen_bond_angstrom": 2.275, "share_of_its_oxygens_on_Si": 0.36, "share_of_its_oxygens_on_Hf": 0.55}, "Y": {"effective_coordination_number": 5.12, "oxygen_bond_angstrom": 2.263, "share_of_its_oxygens_on_Si": 0.4, "share_of_its_oxygens_on_Hf": 0.56}}, "Si_O_Si_bridges": 44, "oxygens_on_one_Si": 8, "O_O_bonds": 0}, "structure_from_the_learned_potentials": {"cell_angstrom": [10.5, 10.5, 29.0], "elements": "O O Si O Si O Si O O O O Si O Si O O Si O O O O O O Si O O O O Si O O O Si Si Si O O Si O O Si O Si O O Si Si O O Si O Si Si O Si Si O O O O O O O O O O O Si O O Si Si Hf O O Hf O Hf Hf O O O O O O Hf O Hf O O O O O Hf Hf O Hf Hf O O Hf Hf O O Hf Hf Hf O O Hf O Hf O O O O O O Hf Hf O O O Hf O Hf O O O O O O O O O O O O Hf O O O Hf Hf O O Y O Y O Y Y Eu O Eu O O O O O O Y O Y", "tags": "11100011000100101010111111001111011110100100110001010000101110011011010122222211221222221121222212211121121121211122221212121121112111112112112111111111111111111111", "positions_angstrom": [[7.91, 1.823, 12.363], [3.305, 5.94, 9.534], [8.886, 5.819, 12.796], [10.055, 2.446, 8.87], [4.059, 4.326, 5.92], [10.076, 6.903, 7.711], [3.066, 6.205, 12.854], [6.646, 10.388, 10.958], [9.13, 8.247, 5.833], [6.52, 6.773, 7.674], [8.006, 0.011, 5.765], [4.722, 6.322, 10.271], [5.602, 4.932, 5.854], [1.937, 6.441, 5.612], [0.614, 7.418, 9.67], [5.473, 0.71, 6.502], [7.18, 3.247, 11.94], [7.048, 4.171, 7.906], [5.541, 7.674, 9.778], [9.766, 10.467, 7.618], [9.02, 0.487, 10.159], [4.337, 9.205, 11.949], [5.298, 2.551, 8.736], [3.891, 1.888, 9.171], [5.64, 5.017, 9.954], [9.386, 5.148, 9.576], [3.003, 5.303, 5.074], [2.064, 6.485, 7.237], [8.12, 0.368, 11.505], [7.88, 4.625, 12.396], [1.172, 4.524, 8.75], [3.676, 5.886, 14.328], [3.913, 1.186, 6.346], [9.547, 6.768, 9.878], [6.287, 3.722, 9.229], [6.253, 7.57, 16.042], [2.081, 7.47, 12.922], [9.46, 9.825, 6.128], [7.289, 3.113, 10.333], [7.665, 1.368, 7.959], [1.809, 9.397, 5.869], [8.246, 7.682, 9.445], [6.841, 5.403, 6.851], [6.835, 9.361, 7.878], [1.008, 4.08, 16.512], [10.432, 3.877, 9.569], [6.793, 7.977, 8.733], [0.389, 10.054, 5.344], [3.007, 0.001, 5.637], [5.093, 10.498, 11.475], [3.948, 2.685, 5.628], [2.785, 4.564, 8.828], [1.074, 7.456, 8.072], [0.328, 6.162, 5.307], [9.141, 1.09, 8.634], [9.542, 6.713, 6.185], [3.59, 2.287, 14.154], [3.537, 4.511, 7.4], [4.195, 0.85, 10.378], [5.65, 3.276, 12.502], [2.246, 4.791, 12.542], [3.166, 1.264, 7.792], [1.465, 8.93, 7.432], [10.278, 5.11, 13.266], [4.323, 6.381, 11.83], [2.218, 7.992, 5.107], [8.705, 9.96, 12.718], [5.097, 2.238, 13.664], [8.254, 5.712, 6.072], [3.056, 3.185, 9.683], [6.946, 0.243, 7.008], [0.791, 4.027, 12.593], [9.825, 8.812, 23.489], [2.821, 2.315, 21.92], [8.07, 4.719, 23.916], [8.073, 0.905, 22.4], [9.819, 2.317, 21.917], [4.572, 0.905, 22.404], [6.306, 3.76, 16.53], [8.169, 0.975, 20.199], [2.821, 7.563, 21.904], [1.073, 9.957, 23.921], [4.543, 8.089, 18.218], [8.076, 9.961, 23.922], [9.823, 5.036, 22.101], [6.323, 8.814, 23.493], [6.321, 10.29, 22.111], [1.074, 6.151, 22.384], [7.124, 2.418, 17.673], [6.385, 0.018, 18.589], [4.569, 9.96, 23.926], [2.534, 6.425, 17.817], [9.828, 7.563, 21.901], [2.823, 3.568, 23.502], [6.322, 3.572, 23.497], [8.07, 2.275, 23.873], [3.141, 2.486, 19.796], [9.821, 3.569, 23.499], [9.824, 10.29, 22.105], [6.255, 5.403, 17.812], [5.774, 9.26, 17.032], [8.377, 10.206, 18.346], [4.574, 2.273, 23.877], [7.648, 3.498, 20.044], [6.362, 5.12, 19.736], [1.073, 0.904, 22.399], [9.511, 2.551, 19.892], [5.002, 3.451, 19.446], [1.072, 7.515, 23.859], [9.604, 7.484, 19.643], [1.073, 4.713, 23.917], [1.019, 5.099, 18.329], [6.207, 2.376, 14.865], [2.923, 8.074, 15.72], [6.323, 5.036, 22.096], [8.075, 7.521, 23.855], [6.318, 2.316, 21.917], [2.824, 5.033, 22.103], [3.119, 7.403, 19.534], [8.073, 6.154, 22.382], [10.315, 6.807, 17.794], [4.574, 4.718, 23.918], [8.069, 6.236, 20.248], [2.822, 8.812, 23.492], [0.995, 1.423, 20.291], [1.301, 8.169, 16.774], [1.068, 2.27, 23.874], [4.608, 6.156, 20.251], [8.116, 8.192, 18.307], [5.06, 10.09, 15.438], [6.325, 7.566, 21.903], [2.003, 8.915, 18.747], [9.812, 4.071, 18.649], [10.368, 7.952, 15.392], [9.81, 1.366, 18.165], [2.03, 4.069, 19.587], [4.576, 7.52, 23.855], [4.373, 4.238, 16.305], [6.307, 1.858, 19.641], [2.822, 10.288, 22.108], [1.025, 6.54, 20.108], [4.566, 1.062, 20.338], [4.573, 6.152, 22.382], [1.141, 0.239, 18.619], [7.766, 9.905, 16.407], [8.483, 6.896, 13.885], [8.37, 6.983, 16.197], [5.336, 0.777, 12.948], [7.475, 0.493, 14.58], [2.644, 1.464, 18.198], [4.421, 6.48, 16.511], [3.474, 9.272, 13.928], [9.436, 3.16, 16.62], [0.961, 10.176, 16.654], [2.662, 4.034, 14.987], [9.43, 6.8, 11.542], [0.99, 2.891, 13.699], [10.02, 9.456, 19.379], [0.288, 3.562, 11.13], [8.017, 4.667, 15.946], [1.389, 9.985, 13.63], [0.828, 1.026, 14.861], [9.286, 1.522, 15.182], [10.492, 8.314, 13.265]]}, "structure_after_r2SCAN": {"cell_angstrom": [10.5, 10.5, 29.0], "elements": "O O Si O Si O Si O O O O Si O Si O O Si O O O O O O Si O O O O Si O O O Si Si Si O O Si O O Si O Si O O Si Si O O Si O Si Si O Si Si O O O O O O O O O O O Si O O Si Si Hf O O Hf O Hf Hf O O O O O O Hf O Hf O O O O O Hf Hf O Hf Hf O O Hf Hf O O Hf Hf Hf O O Hf O Hf O O O O O O Hf Hf O O O Hf O Hf O O O O O O O O O O O O Hf O O O Hf Hf O O Y O Y O Y Y Eu O Eu O O O O O O Y O Y", "tags": "11100011000100101010111111001111011110100100110001010000101110011011010122222211221222221121222212211121121121211122221212121121112111112112112111111111111111111111", "positions_angstrom": [[7.926, 1.812, 12.301], [3.294, 5.949, 9.521], [8.889, 5.83, 12.764], [10.055, 2.446, 8.87], [4.059, 4.326, 5.92], [10.076, 6.903, 7.711], [3.092, 6.246, 12.799], [6.67, 10.386, 10.858], [9.13, 8.247, 5.833], [6.52, 6.773, 7.674], [8.006, 0.011, 5.765], [4.723, 6.33, 10.243], [5.602, 4.932, 5.854], [1.937, 6.441, 5.612], [0.617, 7.41, 9.661], [5.473, 0.71, 6.502], [7.193, 3.242, 11.91], [7.048, 4.171, 7.906], [5.529, 7.681, 9.746], [9.766, 10.467, 7.618], [9.058, 0.466, 10.136], [4.387, 9.172, 11.866], [5.286, 2.558, 8.715], [3.884, 1.894, 9.165], [5.629, 5.021, 9.921], [9.375, 5.144, 9.516], [3.003, 5.303, 5.074], [2.064, 6.485, 7.237], [8.129, 0.356, 11.458], [7.897, 4.618, 12.361], [1.17, 4.518, 8.705], [3.705, 5.953, 14.267], [3.913, 1.186, 6.346], [9.543, 6.757, 9.843], [6.278, 3.722, 9.217], [6.321, 7.616, 15.925], [2.105, 7.498, 12.808], [9.46, 9.825, 6.128], [7.297, 3.118, 10.299], [7.665, 1.368, 7.959], [1.809, 9.397, 5.869], [8.25, 7.687, 9.422], [6.841, 5.403, 6.851], [6.835, 9.361, 7.878], [1.075, 4.234, 16.386], [10.429, 3.885, 9.538], [6.793, 7.977, 8.733], [0.389, 10.054, 5.344], [3.007, 0.001, 5.637], [5.125, 10.476, 11.4], [3.948, 2.685, 5.628], [2.778, 4.567, 8.823], [1.074, 7.456, 8.072], [0.328, 6.162, 5.307], [9.141, 1.09, 8.634], [9.542, 6.713, 6.185], [3.621, 2.186, 14.102], [3.537, 4.511, 7.4], [4.2, 0.834, 10.339], [5.65, 3.251, 12.443], [2.272, 4.829, 12.478], [3.166, 1.264, 7.792], [1.465, 8.93, 7.432], [10.294, 5.135, 13.22], [4.369, 6.384, 11.801], [2.218, 7.992, 5.107], [8.707, 9.929, 12.648], [5.131, 2.191, 13.61], [8.254, 5.712, 6.072], [3.052, 3.191, 9.679], [6.946, 0.243, 7.008], [0.818, 4.066, 12.548], [9.895, 8.887, 23.27], [2.891, 2.39, 21.701], [8.14, 4.794, 23.696], [8.144, 0.98, 22.181], [9.889, 2.392, 21.698], [4.642, 0.98, 22.184], [6.415, 3.807, 16.403], [8.242, 1.024, 20.008], [2.892, 7.638, 21.684], [1.143, 10.032, 23.702], [4.617, 8.158, 18.084], [8.146, 10.036, 23.702], [9.893, 5.11, 21.882], [6.394, 8.888, 23.274], [6.392, 10.364, 21.892], [1.145, 6.225, 22.164], [7.275, 2.456, 17.5], [6.464, 0.091, 18.414], [4.64, 10.035, 23.707], [2.581, 6.529, 17.651], [9.898, 7.638, 21.682], [2.894, 3.643, 23.282], [6.392, 3.646, 23.278], [8.141, 2.35, 23.653], [3.215, 2.534, 19.577], [9.891, 3.644, 23.28], [9.894, 10.364, 21.886], [6.404, 5.458, 17.648], [5.871, 9.29, 16.939], [8.464, 10.268, 18.199], [4.644, 2.348, 23.658], [7.732, 3.545, 19.843], [6.444, 5.162, 19.566], [1.143, 0.979, 22.18], [9.575, 2.589, 19.697], [5.104, 3.49, 19.194], [1.143, 7.589, 23.64], [9.656, 7.555, 19.481], [1.143, 4.788, 23.698], [1.094, 5.188, 18.216], [6.265, 2.37, 14.775], [3.019, 8.172, 15.609], [6.393, 5.111, 21.876], [8.146, 7.596, 23.635], [6.388, 2.39, 21.697], [2.895, 5.108, 21.884], [3.196, 7.47, 19.384], [8.144, 6.228, 22.162], [10.365, 6.87, 17.655], [4.644, 4.792, 23.698], [8.145, 6.274, 20.05], [2.893, 8.886, 23.272], [1.092, 1.51, 20.079], [1.387, 8.195, 16.65], [1.139, 2.345, 23.655], [4.688, 6.209, 20.044], [8.141, 8.266, 18.231], [5.205, 10.135, 15.325], [6.395, 7.641, 21.683], [2.098, 8.986, 18.602], [9.949, 4.102, 18.509], [10.469, 7.955, 15.265], [9.9, 1.397, 17.988], [2.273, 4.198, 19.336], [4.646, 7.595, 23.635], [4.507, 4.291, 16.182], [6.386, 1.914, 19.455], [2.893, 10.363, 21.888], [1.085, 6.583, 19.939], [4.634, 1.131, 20.126], [4.643, 6.227, 22.163], [1.22, 0.289, 18.438], [7.882, 9.878, 16.291], [8.49, 6.924, 13.825], [8.424, 7.035, 16.109], [5.383, 0.748, 12.864], [7.529, 0.465, 14.496], [2.69, 1.537, 17.968], [4.507, 6.531, 16.393], [3.564, 9.353, 13.861], [9.54, 3.21, 16.401], [1.021, 10.189, 16.504], [2.743, 4.043, 14.932], [9.43, 6.786, 11.493], [1.013, 2.917, 13.634], [10.116, 9.506, 19.182], [0.308, 3.596, 11.09], [8.067, 4.711, 15.736], [1.458, 9.998, 13.478], [0.906, 1.013, 14.724], [9.358, 1.476, 15.01], [10.553, 8.327, 13.172]]}, "run_times": ["melt and quench of 2 cells with the learned potential PET-MAD, 64 runs (164 atoms): 2,312 to 5,777 s each on 4 vCPUs (AMD EPYC, Intel Xeon).", "r²SCAN relaxation in VASP, 128 runs (164 atoms): 1,114 to 4,416 s each on 16 vCPUs (AMD EPYC, Intel Xeon).", "HSE06 single point in VASP, 4 runs (164 atoms): 1,417 to 2,151 s each on 16 vCPUs (AMD EPYC)."]}